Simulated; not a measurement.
{"formula": "Cd4ZnF10", "space_group": "R-3m", "property": "refractive index and optical absorption", "method": {"name": "r²SCAN by independent particles, moved to HSE06's gap, without excitons, local fields, phonons or spin–orbit coupling", "program": "dft", "known_error": "In our tests on 54 crystals with direct gaps over 1.2 eV, it missed the refractive index measured below the gap by 3% on average, while Abbe numbers were about a quarter too high, and absorption near the edge was often only half the measured."}, "notes": ["The onsets rest on HSE06's gap, which is too narrow in such halides, and leave out excitons, which lower a real edge and so take back part of that error. In our tests on five, that gap lay from 1.5 eV under the measured edge of absorption to 0.3 above it.", "The remaining notes are on the crystal's structure and ground state.", "The gap of a halide in r²SCAN is typically 25 to 35% too narrow, by our tests."], "values": {"refractive_index_at_long_wavelengths": 1.58, "electronic_permittivity": 2.51, "refractive_index_at_589_nm": 1.6, "birefringence_at_long_wavelengths": 0.003, "birefringence_at_589_nm": 0.003, "abbe_number": 68, "onset_of_direct_absorption_at_1_per_μm_eV": 5.86, "onset_above_band_gap_eV": 0.89, "onset_of_direct_absorption_at_10_per_μm_eV": 6.68, "direct_absorption_at_589_nm_per_μm": 0, "efficiency_of_an_ideal_solar_cell_0.5_μm_thick_by_direct_absorption_percent": 0.0}, "structure": {"cell": {"a": 3.784, "c": 45.398}, "sites": [["Cd", "6c", 0, 0, 0.2012], ["Cd", "6c", 0, 0, 0.3963], ["Zn", "3a", 0, 0, 0], ["F", "6c", 0, 0, 0.0449], ["F", "6c", 0, 0, 0.1495], ["F", "6c", 0, 0, 0.253], ["F", "6c", 0, 0, 0.3465], ["F", "6c", 0, 0, 0.448]], "relaxed_in": "r²SCAN", "starting_structure": "a calculated one from the Alexandria database"}, "ground_state": {"method": "r²SCAN", "program": "dft", "energy_above_hull_meV_per_atom": 36, "magnetic_order": "none"}, "notes_on_the_results": {"notes": ["Every transition is moved up by 1.55 eV, which makes the least direct gap 5.66 eV, as in HSE06. The band gap in HSE06 is 4.97 eV, and without phonons nothing is absorbed between the two.", "The transition across r²SCAN's least direct gap, at Γ, is forbidden or nearly so: its Kane energy 2|p|²/m is under 0.01 eV. The first transition at that point whose mean Kane energy is 1 eV or more lies 0.45 eV higher.", "Some polarisation reaches 1 per μm at 5.78 eV, and at 6.01 eV all of them do, a spread of 0.23 eV. By axis, it is first reached at 5.78 eV across c and 6.01 eV along c. In between, the strongest absorption falls back to 1.1 per μm, at 6.00 eV.", "Up to 13 eV, the mean ε₂, smoothed by 0.1 eV, has peaks of 1.2 at 10.0 eV and 2.4 at 12.7 eV."]}, "run_times": {"this_property": ["HSE06 single point with band energies (15 atoms, 25 k-points, bands at 4 k-points): 24 s on 16 vCPUs (Intel Xeon).", "r²SCAN single point with independent-particle optics (15 atoms, 121 k-points, 124 bands, k·p interpolation between the k-points): 89 s on 4 vCPUs (Intel Xeon).", "r²SCAN single point with independent-particle optics (15 atoms, 121 k-points, 1 k-point for the optics, 26 empty bands): 29 s on 4 vCPUs (Intel Xeon).", "Together these used 14 vCPU-minutes."]}}